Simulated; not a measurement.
{"formula": "Am2(CN2)Cl2", "space_group": "C2/m", "property": "magnetic ordering temperature, exchange couplings and magnons", "method": {"name": "r²SCAN fit to collinear orders' energies, with a classical Monte Carlo", "program": "The DFT code and UppASD 6.0.2", "known_error": "Our tests had too few crystals with such spins to give its error."}, "notes": ["These values belong to the calculated collinear order, which may well not be the real one, and another order would have others.", "The couplings are from the energies of collinear orders, with the relaxed crystal held. 30 runs were made, in cells of up to 28 atoms. The k-meshes have 36 to 144 points.", "The Curie–Weiss temperature is much rougher than an ordering temperature, and can have the wrong sign where couplings compete.", "With the same couplings, quantum spins S would have mean-field and Curie–Weiss temperatures (S + 1)/S times as large as these classical ones.", "The remaining notes are on the crystal's structure and ground state.", "Nearly all the compounds of Am from which the hull is built are copies of like elements' compounds, so a missing competing phase is likelier than usual.", "A partly filled 5f shell has several states in r²SCAN, and a calculation can end in one that is up to 0.1 eV per atom above the lowest, with another gap and another ranking of the magnetic orders. In our tests against measurement, r²SCAN bound trivalent americium too weakly, by about 0.8 eV for each Am atom, and tetravalent by 0.4. So it can make americium divalent where it really isn't.", "The ground state's moments on americium are the spins alone, without the orbital moments that spin–orbit coupling brings. In trivalent americium, the usual kind, the orbital moment cancels the spin, so americium may really have no moment.", "r²SCAN puts the filled 5f levels of americium too high and the empty ones too low, so the real gap may be much wider than r²SCAN's, as it was by 1.5 to 2 eV in our tests of three dioxides.", "The ground state's two gaps alone don't show whether spin–orbit coupling has inverted the bands.", "With spin–orbit coupling a gap in r²SCAN is usually too narrow, unless the bands are inverted, so it needn't be nearer the real one than the gap without.", "r²SCAN can choose the wrong magnetic order, or give one to a crystal that really has none."], "caution": "The crystal's structure or ground state is in some doubt; see the notes after the results.", "values": {"curie_temperature_K": null}, "structure": {"cell": {"a": 9.704, "b": 4.153, "c": 7.167, "beta": 98.71}, "sites": [["Am", "4i", 0.3203, 0, 0.2312], ["C", "2a", 0, 0, 0], ["N", "4i", 0.1153, 0, 0.9479], ["Cl", "4i", 0.3725, 0, 0.6512]], "relaxed_in": "r²SCAN", "starting_structure": "a guess, made by putting other elements into another crystal's structure, with its cell estimated from like compounds, by learned potentials and a fit to DFT's volumes"}, "ground_state": {"method": "r²SCAN", "program": "dft", "energy_above_hull_meV_per_atom": 0, "magnetic_order": "ferromagnetic", "kind_of_order_is_decided_in_this_method": false}, "notes_on_the_results": {"notes": ["Because of the f moments of Am, none of the figures below is given as a value.", "They are fitted to E = −Σ J e·e over pairs of unit vectors, so a positive J favours parallel spins. There are 15 couplings, out to 7.9 Å, which take in those of longer bonds. Of the couplings, 5 are too small to tell from none, and taken as none. The fit misses the energies by 0.07 meV per spin, where those energies span 17 meV per spin. The spins are Am 7.0 μB, by the orders' net moments. Spin–orbit coupling is left out, and the functional describes the f moments of Am badly, so what follows may be far from the truth.", "The chief couplings in meV, each with the first atom's number of such neighbours: Am–Am +2.98 (2 at 3.97 Å), +4.04 (2 at 4.15 Å), −0.15 (2 at 4.76 Å), +0.26 (1 at 4.79 Å), +0.19 (1 at 5.16 Å), +2.02 (4 at 5.28 Å), −0.06 (2 at 6.34 Å), +0.65 (1 at 6.59 Å), +0.59 (2 at 6.62 Å), +0.20 (2 at 7.17 Å).", "All of one atom's couplings add up to: Am +24.4 meV.", "In the model this order is stable against every small turn, so no spiral, canting or other order lies lower.", "In a classical Monte Carlo (UppASD) it orders at 63 K, against 94 K in mean field. The Curie–Weiss temperature is +94 K for these classical spins.", "Magnons, by UppASD's linear spin-wave theory without anisotropy: their band is 10 meV wide, and the stiffness D of ħω = Dq² is 12 meV Å², the geometric mean of three principal values that run from 1.8 to 34. That is an exchange stiffness A of 0.48 pJ/m.", "The remaining notes are on the crystal's structure and ground state.", "The magnetic order is undecided, since the lowest states are too close to rank with confidence.", "The gap depends on the order: in r²SCAN and on the same k-points, another state, with opposed spins and no net moment, has a gap that is 0.16 eV wider."]}, "run_times": {"this_property": ["r²SCAN single point, 2 runs (7 atoms, 144 k-points, spin-polarised): 47 to 65 s each on 4 vCPUs (Intel Xeon).", "r²SCAN single point, 28 runs (spin-polarised): from 13 s (14 atoms, 81 k-points) to 84 s (28 atoms, 36 k-points) on 16 vCPUs, summing to 17 min.", "UppASD, classical Heisenberg Monte Carlo temperature scan with the model's ground state and spin waves (2 spins and 19 couplings per cell, supercells of some thousands of spins): 21 s on 16 vCPUs (Intel Xeon).", "Together these used 4.9 vCPU-hours."]}}